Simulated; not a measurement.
{"material": "amorphous SiO₂/largely crystalline HfO₂ with an oxide layer of 75% Tc and 25% Na", "family": "dipole layers between amorphous silica and largely crystalline hafnia", "design": {"dopant": "Na", "codopant": "Tc", "share": 75}, "added_cations_1e14_per_cm2": {"Na": 1.81, "Tc": 5.44}, "method": "Learned potentials made this structure. NEP89 quenched the two films, and PET-MAD relaxed them, and then, with every mass set to 25 u, melted the middle of the stack at 5000 K, held it at 3200 K for 4.5 ps, cooled it to 1400 K in 9 ps and then to 100 K, and relaxed it. r²SCAN at 500 eV (PAW, Γ point, dipole correction) then relaxed it for up to 12 steps, towards 0.12 eV/Å. Atoms tagged 0 stayed where the potentials put them, and those tagged 2 moved as one body. The undoped stacks' and crystalline oxides' values were calculated beforehand in the DFT code, with the same PAW files. A threshold shift is the vacuum step of a blank, which is the same stack with a layer of HfO₂, less this stack's. In trials with Tc alone, no chain of bonds joined the silica to the hafnia in 8 of 11 cells. The shift of such a cell is that of two separate faces with the oxide between them, and not of a bonded gate stack.", "check_against_measurements": "This method missed its check: for six elements, differences between mean shifts were 0.32 V off, where 0.25 was allowed and predicting no change gives 0.44. That supports a large change's direction, and not its size. The other quantities are unchecked. No measured shift was compared for Na. No measured shift was compared for Tc.", "limits": "There is no silicon channel, gate metal or fixed charge, and the layer was put at the interface by hand. The potentials have no explicit long-range electrostatics. PET-MAD's energies favour large dipoles more than r²SCAN's do, so it probably exaggerates differences between layers. The slab's free faces can set its gap. The melt's height is fixed by an assumed volume for each oxide, which the added thickness mostly repeats.", "note": "This is one small glass. Its step scatters from glass to glass by 0.6 to 1.2 V, depending on the layer, so only the mean of many is a prediction. A state's shares are as the DFT code divides it among the atoms, and another division would give other shares.", "zero_of_the_shifts": "The blank only adds HfO₂ to HfO₂, which should shift nothing, yet its vacuum step lies 0.26 ± 0.05 V from that of the stack with no layer, for an unknown cause. So the zero of these shifts is unsure by about that much, and those from the blank were mostly more negative than the measured ones.", "left_out_of_the_mean_because": "the gap was under 0.2 eV", "r2SCAN": {"vacuum_step_hafnia_less_silica_eV": -2.309, "slab_gap_eV": 0.023, "highest_filled_state_shares": {"O": 0.95, "Si": 0.04, "Hf": 0.0, "Tc": 0.0, "Na": 0.02}, "lowest_empty_state_shares": {"O": 0.48, "Si": 0.0, "Hf": 0.03, "Tc": 0.49, "Na": 0.0}, "threshold_shift_V": 0.971, "largest_force_left_eV_per_angstrom": 2.278, "dopants": {"Na": {"effective_coordination_number": 3.73, "oxygen_bond_angstrom": 2.302, "share_of_its_oxygens_on_Si": 0.71, "share_of_its_oxygens_on_Hf": 0.0}, "Tc": {"effective_coordination_number": 4.02, "oxygen_bond_angstrom": 1.75, "share_of_its_oxygens_on_Si": 0.04, "share_of_its_oxygens_on_Hf": 0.56}}, "Si_O_Si_bridges": 47, "oxygens_on_one_Si": 3, "O_O_bonds": 0}, "structure_from_the_learned_potentials": {"cell_angstrom": [10.5, 10.5, 32.0], "elements": "O Si O O O O Si O O O Si O O O Si O O Si O Si O Si O O O Si O Si Si O Si Si O O O O Si O O O O O Si O O O O O Si Si Si Si O O O O O O O O Si O O Si Si Si O O Si O Si O Hf O O O Hf Hf Hf O O O Hf Hf O O O Hf Hf O O Hf O O O O Hf O O Hf Hf Hf O O O O O O Hf O Hf O O O O O Hf O Hf Hf O Hf O Hf O O O O O O Hf O Hf O O O O O Hf Hf O O O O O Tc Tc O O O O O O Tc Na O O O O O O Tc O O O O Na Tc O O O Tc O O", "tags": "101011110110010110111010100010111101110000100001001010100100000101101100222222211122122112121111122112221122211121212121212121212211221212111211111111111111111111111111111111", "positions_angstrom": [[8.252, 2.776, 13.361], [9.276, 6.598, 9.09], [1.876, 10.267, 11.003], [2.996, 5.014, 5.373], [9.057, 3.776, 10.864], [9.175, 8.063, 12.678], [1.513, 4.591, 11.858], [0.14, 10.295, 12.85], [1.563, 6.036, 7.104], [8.698, 6.428, 10.543], [1.751, 9.978, 12.643], [9.256, 2.443, 7.658], [2.486, 1.594, 9.098], [8.138, 10.447, 13.444], [8.118, 1.306, 7.547], [8.64, 9.929, 10.907], [4.702, 5.543, 12.847], [5.619, 5.34, 8.644], [4.135, 1.133, 11.136], [3.037, 0.482, 10.158], [8.798, 5.404, 12.939], [3.418, 9.474, 7.627], [3.036, 4.425, 11.223], [8.483, 7.932, 8.572], [5.638, 0.902, 13.308], [4.455, 5.193, 6.076], [5.246, 6.572, 5.714], [1.819, 4.564, 6.441], [7.259, 1.331, 13.296], [4.248, 5.209, 7.734], [4.189, 1.33, 12.769], [10.372, 2.957, 10.35], [1.692, 9.604, 22.937], [0.896, 3.089, 11.579], [0.328, 7.123, 9.037], [6.788, 6.917, 12.11], [9.173, 9.709, 12.464], [9.733, 1.497, 10.111], [0.644, 3.569, 8.945], [4.739, 2.2, 7.79], [10.146, 8.079, 6.663], [4.772, 8.794, 7.052], [8.418, 6.756, 12.095], [6.522, 4.073, 8.125], [7.016, 1.912, 6.513], [3.622, 9.763, 9.23], [6.17, 6.789, 8.172], [7.299, 1.52, 11.564], [5.922, 2.996, 7.034], [5.887, 7.631, 6.799], [8.192, 0.937, 10.384], [8.675, 8.676, 7.146], [2.851, 0.537, 13.316], [8.685, 10.321, 7.195], [2.145, 4.681, 13.439], [0.257, 4.085, 6.338], [2.465, 3.141, 6.962], [0.689, 5.864, 11.527], [2.119, 8.528, 7.48], [7.323, 1.287, 8.962], [10.026, 3.853, 7.791], [3.101, 0.407, 6.894], [5.366, 3.873, 5.774], [5.887, 5.615, 11.75], [0.922, 7.451, 7.543], [8.262, 3.977, 12.281], [6.729, 4.258, 11.868], [9.201, 5.213, 8.192], [3.616, 4.353, 12.766], [5.358, 5.561, 10.204], [3.167, 1.871, 7.642], [7.318, 8.254, 6.309], [9.749, 2.361, 25.097], [8.394, 9.365, 26.558], [3.143, 5.861, 26.567], [8.393, 5.86, 26.559], [9.761, 5.86, 25.09], [7.092, 4.108, 26.196], [9.761, 9.362, 25.089], [3.023, 9.886, 18.564], [7.837, 6.674, 18.61], [1.644, 5.92, 22.706], [1.847, 7.61, 26.197], [7.098, 7.611, 26.189], [4.327, 7.597, 21.223], [8.335, 0.625, 24.607], [5.944, 2.363, 26.625], [8.113, 4.141, 22.451], [8.04, 0.623, 22.495], [3.085, 4.103, 24.616], [9.525, 4.031, 20.99], [1.839, 0.613, 26.204], [5.247, 8.942, 19.325], [7.044, 9.3, 22.772], [4.241, 2.32, 22.894], [9.566, 9.327, 16.473], [5.514, 5.79, 21.28], [0.691, 2.361, 26.627], [5.614, 4.108, 24.812], [0.265, 9.525, 21.245], [0.386, 5.691, 21.042], [4.509, 5.861, 25.095], [0.365, 4.108, 24.814], [5.953, 5.866, 26.617], [2.326, 7.188, 17.644], [4.205, 5.838, 22.956], [3.098, 7.613, 24.613], [5.613, 0.615, 24.813], [4.497, 2.362, 25.104], [9.487, 2.368, 23.014], [0.243, 2.341, 21.473], [1.494, 3.873, 21.051], [5.954, 9.359, 26.619], [2.222, 6.307, 20.217], [5.624, 7.612, 24.801], [2.011, 4.395, 17.425], [7.092, 0.614, 26.196], [6.982, 2.394, 22.693], [4.508, 9.363, 25.097], [5.586, 9.337, 21.392], [3.135, 2.364, 26.585], [2.786, 7.606, 22.529], [8.336, 4.102, 24.608], [2.872, 4.125, 22.509], [0.702, 5.864, 26.621], [5.198, 0.242, 16.988], [3.143, 9.364, 26.569], [3.955, 0.45, 21.23], [0.365, 0.615, 24.814], [3.084, 0.625, 24.618], [3.227, 7.847, 19.395], [4.202, 9.399, 23.008], [1.84, 4.108, 26.203], [8.386, 2.363, 26.576], [9.901, 7.584, 21.106], [0.376, 7.612, 24.804], [4.71, 1.797, 19.288], [8.349, 7.613, 24.603], [5.51, 2.445, 21.195], [8.284, 7.558, 22.439], [9.178, 3.44, 16.136], [0.701, 9.358, 26.62], [9.485, 5.81, 22.901], [6.975, 5.881, 22.687], [6.541, 0.601, 21.021], [9.213, 9.919, 17.997], [2.824, 0.607, 22.57], [9.164, 1.093, 17.947], [5.15, 6.396, 19.151], [6.788, 4.478, 15.222], [6.702, 4.1, 20.878], [2.017, 8.465, 12.955], [6.846, 2.97, 17.489], [7.523, 3.133, 15.937], [0.764, 6.796, 13.702], [9.454, 0.697, 21.015], [10.484, 9.42, 19.107], [2.061, 8.647, 20.804], [2.969, 1.729, 17.115], [0.04, 5.742, 18.864], [7.667, 9.29, 18.564], [6.425, 7.587, 18.578], [4.247, 4.135, 21.055], [6.041, 7.77, 16.963], [1.494, 0.742, 21.087], [1.761, 2.216, 22.954], [1.858, 7.63, 10.86], [3.995, 0.772, 18.017], [7.148, 1.582, 15.09], [6.858, 7.633, 20.865], [0.319, 6.056, 16.107], [1.169, 5.83, 17.538], [9.518, 9.384, 22.918], [4.127, 2.904, 13.189]]}, "structure_after_r2SCAN": {"cell_angstrom": [10.5, 10.5, 32.0], "elements": "O Si O O O O Si O O O Si O O O Si O O Si O Si O Si O O O Si O Si Si O Si Si O O O O Si O O O O O Si O O O O O Si Si Si Si O O O O O O O O Si O O Si Si Si O O Si O Si O Hf O O O Hf Hf Hf O O O Hf Hf O O O Hf Hf O O Hf O O O O Hf O O Hf Hf Hf O O O O O O Hf O Hf O O O O O Hf O Hf Hf O Hf O Hf O O O O O O Hf O Hf O O O O O Hf Hf O O O O O Tc Tc O O O O O O Tc Na O O O O O O Tc O O O O Na Tc O O O Tc O O", "tags": "101011110110010110111010100010111101110000100001001010100100000101101100222222211122122112121111122112221122211121212121212121212211221212111211111111111111111111111111111111", "positions_angstrom": [[8.039, 2.703, 13.468], [9.276, 6.598, 9.09], [1.837, 10.306, 10.944], [2.996, 5.014, 5.373], [9.054, 3.644, 10.921], [9.152, 7.933, 12.633], [1.565, 4.406, 11.88], [0.201, 10.042, 12.862], [1.563, 6.036, 7.104], [8.724, 6.325, 10.542], [1.792, 9.856, 12.523], [9.256, 2.443, 7.658], [2.486, 1.594, 9.098], [8.222, 10.36, 13.431], [8.118, 1.306, 7.547], [8.686, 9.846, 10.877], [4.72, 5.384, 12.9], [5.619, 5.34, 8.644], [4.11, 1.141, 11.136], [3.042, 0.483, 10.124], [8.719, 5.266, 12.937], [3.418, 9.474, 7.627], [3.105, 4.17, 11.278], [8.483, 7.932, 8.572], [5.674, 0.733, 13.273], [4.455, 5.193, 6.076], [5.246, 6.572, 5.714], [1.819, 4.564, 6.441], [7.28, 1.203, 13.259], [4.248, 5.209, 7.734], [4.216, 1.188, 12.763], [10.366, 2.89, 10.315], [2.022, 8.932, 21.762], [0.887, 2.954, 11.57], [0.328, 7.123, 9.037], [6.76, 6.804, 12.116], [9.194, 9.569, 12.415], [9.759, 1.412, 10.051], [0.644, 3.569, 8.945], [4.739, 2.2, 7.79], [10.146, 8.079, 6.663], [4.772, 8.794, 7.052], [8.381, 6.621, 12.08], [6.522, 4.073, 8.125], [7.016, 1.912, 6.513], [3.622, 9.763, 9.23], [6.17, 6.789, 8.172], [7.349, 1.428, 11.541], [5.922, 2.996, 7.034], [5.887, 7.631, 6.799], [8.225, 0.854, 10.337], [8.675, 8.676, 7.146], [2.911, 0.311, 13.284], [8.685, 10.321, 7.195], [2.155, 4.504, 13.458], [0.257, 4.085, 6.338], [2.465, 3.141, 6.962], [0.787, 5.731, 11.539], [2.119, 8.528, 7.48], [7.323, 1.287, 8.962], [10.026, 3.853, 7.791], [3.101, 0.407, 6.894], [5.366, 3.873, 5.774], [5.848, 5.516, 11.732], [0.922, 7.451, 7.543], [8.185, 3.829, 12.293], [6.682, 4.144, 11.778], [9.201, 5.213, 8.192], [3.646, 4.17, 12.846], [5.294, 5.563, 10.21], [3.167, 1.871, 7.642], [7.318, 8.254, 6.309], [10.007, 1.624, 23.909], [8.652, 8.627, 25.369], [3.402, 5.123, 25.379], [8.652, 5.123, 25.371], [10.02, 5.122, 23.902], [7.351, 3.371, 25.008], [10.02, 8.625, 23.9], [2.938, 9.083, 17.47], [8.087, 6.142, 17.266], [2.008, 5.247, 21.282], [2.105, 6.873, 25.009], [7.357, 6.874, 25.0], [4.462, 6.782, 19.905], [8.594, -0.113, 23.419], [6.202, 1.626, 25.437], [8.328, 3.425, 21.298], [8.24, -0.091, 21.29], [3.344, 3.366, 23.428], [9.697, 3.221, 19.837], [2.098, -0.125, 25.016], [5.4, 8.197, 18.048], [7.31, 8.578, 21.53], [4.485, 1.519, 21.565], [9.79, 8.267, 15.269], [5.808, 5.129, 20.12], [0.95, 1.624, 25.438], [5.873, 3.371, 23.624], [0.433, 8.726, 19.992], [0.494, 4.91, 19.809], [4.768, 5.124, 23.906], [0.624, 3.371, 23.626], [6.212, 5.129, 25.429], [2.917, 6.31, 16.373], [4.509, 5.124, 21.784], [3.356, 6.876, 23.425], [5.872, -0.122, 23.624], [4.756, 1.625, 23.916], [9.741, 1.603, 21.837], [0.428, 1.61, 20.25], [1.706, 3.14, 19.878], [6.213, 8.622, 25.43], [2.101, 5.597, 18.537], [5.883, 6.875, 23.612], [2.234, 3.612, 16.205], [7.351, -0.124, 25.008], [7.214, 1.682, 21.384], [4.767, 8.625, 23.908], [5.83, 8.549, 20.125], [3.394, 1.626, 25.397], [3.09, 6.954, 21.361], [8.595, 3.365, 23.42], [3.158, 3.414, 21.282], [0.961, 5.127, 25.433], [4.976, -0.333, 15.825], [3.401, 8.627, 25.38], [4.101, -0.424, 20.078], [0.624, -0.122, 23.625], [3.343, -0.113, 23.43], [3.404, 7.161, 18.068], [4.553, 8.552, 21.817], [2.099, 3.371, 25.015], [8.644, 1.626, 25.388], [10.014, 6.837, 19.897], [0.635, 6.874, 23.616], [4.396, 1.074, 18.148], [8.607, 6.876, 23.415], [5.84, 1.822, 19.728], [8.49, 6.836, 21.273], [8.944, 2.834, 16.508], [0.96, 8.621, 25.432], [9.779, 5.054, 21.7], [7.234, 5.193, 21.583], [6.678, -0.147, 19.812], [9.397, 9.052, 16.69], [2.994, -0.075, 21.357], [9.538, 0.201, 16.482], [5.427, 5.618, 17.889], [6.391, 3.764, 16.151], [6.976, 3.519, 19.722], [2.171, 8.311, 12.711], [6.883, 1.658, 18.048], [7.329, 2.378, 16.475], [0.811, 6.848, 13.622], [9.637, -0.043, 19.814], [10.57, 8.583, 17.937], [2.18, 7.751, 19.67], [2.553, 0.888, 16.026], [0.16, 4.593, 17.822], [7.764, 8.668, 17.204], [6.562, 6.838, 17.222], [4.499, 3.483, 19.821], [6.144, 7.023, 15.638], [1.682, -0.015, 19.894], [2.017, 1.491, 21.746], [2.014, 7.424, 10.688], [3.735, 0.058, 16.868], [7.116, 1.194, 15.169], [7.05, 6.875, 19.698], [0.554, 5.654, 15.457], [1.527, 5.042, 16.704], [9.812, 8.65, 21.73], [4.13, 2.72, 13.33]]}, "run_times": ["melt and quench of 2 cells with the learned potential PET-MAD, 64 runs (174 atoms): 2,402 to 5,936 s each on 4 vCPUs (AMD EPYC, Intel Xeon).", "r²SCAN relaxation, 128 runs (174 atoms): 200 to 1,229 s each on 16 vCPUs (AMD EPYC, Intel Xeon).", "HSE06 single point, 3 runs (174 atoms): 1,116 to 1,695 s each on 16 vCPUs (Intel Xeon)."]}